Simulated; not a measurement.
{"formula": "Ba2FeO4", "space_group": "I4/mmm", "property": "magnetocrystalline anisotropy and orbital moments", "method": {"name": "r²SCAN with spin–orbit coupling, by second variation with a local stand-in for r²SCAN's exchange–correlation kernel in the spins' response", "program": "dft", "known_error": "On 20 ferromagnetic metals in our tests, given their measured structures and orders, it had the measured easy direction for 15 and the anisotropy constant within a factor of two for 10, but another order can reverse its sign."}, "notes": ["These values belong to the calculated collinear order, which may well not be the real one, and another order would have others.", "The finest k-mesh has 3,888 points, with 69 empty bands and a smearing of 0.1 eV.", "An element's sites are numbered as they come in the structure.", "The remaining notes are on the crystal's structure and ground state.", "r²SCAN+U can choose the wrong magnetic order, or give one to a crystal that really has none."], "caution": "The crystal's structure or ground state is in some doubt; see the notes after the results.", "structure": {"cell": {"a": 4.017, "c": 13.054}, "sites": [["Ba", "4e", 0, 0, 0.3578], ["Fe", "2a", 0, 0, 0], ["O", "4c", 0, 0.5, 0], ["O", "4e", 0, 0, 0.1467]], "relaxed_in": "r²SCAN+U (U = 2.5 eV on Fe)", "starting_structure": "a calculated one from the Alexandria database"}, "values": {"anisotropy_constant_MJ_per_m3": null}, "ground_state": {"method": "r²SCAN+U", "program": "dft", "energy_above_hull_meV_per_atom": 9, "magnetic_order": "ferromagnetic", "kind_of_order_is_decided_in_this_method": false}, "notes_on_the_results": {"notes": ["None of the figures below is given as a value, since it is an oxide or a halide that comes out as a metal, which is often false and then spoils the anisotropy.", "Spin–orbit coupling is added to the collinear state by second variation. In r²SCAN the spin moments within atomic spheres are Fe 3.20, O1 0.12, O2 0.07 μB. This calculation leaves out the U, so its moments and gap differ from the ground state's. The net spin moment gives μ₀M = 0.43 T.", "The spins come out lying in the plane at right angles to c. Along c they cost 0.195 meV per magnetic atom more, so K = −0.296 MJ/m³, to within about 0.018 from the k-points and their smearing.", "Orbital moments within atomic spheres, in second variation, with the spins along c and then along a, and positive where parallel to the atom's spin: Fe 0.023 and 0.010; O1 0.003 and 0.001; O2 −0.001 and 0.003 μB.", "The remaining notes are on the crystal's structure and ground state.", "The crystal lies 9 meV per atom above another structure of this formula, one from our own calculations in space group Cmce.", "The magnetic order is undecided, since the lowest states are too close to rank with confidence.", "The Fe ions lie on a symmetry axis and, by a rough count from the net moment, may have their d level partly filled, and no run started from a Jahn–Teller distortion that alternates from ion to ion. So r²SCAN+U could have missed a gap that needs such a distortion, or an order of the orbitals or charges.", "The crystal comes out as a metal with its U, which suits insulators: a U favours moments, and an order of charges or orbitals that would open a gap can be missed."]}, "run_times": {"this_property": ["r²SCAN single point with force-theorem magnetic anisotropy (7 atoms, 486 k-points, spin-polarised): 44 s on 4 vCPUs (AMD EPYC).", "r²SCAN single point with force-theorem magnetic anisotropy (7 atoms, 486 k-points, 3,888-point k-mesh for the non-self-consistent bands, spin-polarised): 41 s on 16 vCPUs (AMD EPYC).", "pymatgen, Ewald sums of magnetic dipoles: 1 s on 4 vCPUs (AMD EPYC).", "Together these used 14 vCPU-minutes."]}}